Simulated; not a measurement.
{"formula": "NiTa2O6", "space_group": "P4_2/mnm", "property": "vacancy", "of": {"defect": "Ni vacancy", "charge": 0}, "method": {"name": "r²SCAN+U (U = 2.4 eV on Ni) supercell, relaxed in a fixed cell", "program": "dft"}, "notes": ["It is in an antiferromagnetic supercell of 108 atoms that repeats every 10.3 Å.", "With a U, the energy of elemental Ni has a shift that is fitted to measured formation enthalpies.", "In the compound the chemical potential of Ni is at most its element's, and wherever it is lower, the vacancy costs less by as much.", "Only the neutral defect was calculated, though in a crystal with a gap a charged one may cost less.", "The values leave out spin–orbit coupling.", "The remaining notes are on the crystal's structure and ground state.", "In our tests on oxides of divalent Mn or Ni, the gap in r²SCAN with a U was mostly too narrow, by up to 1.8 eV.", "r²SCAN+U can choose the wrong magnetic order, or give one to a crystal that really has none."], "values": {"formation_energy_with_its_atom_put_in_its_element_eV": 5.26, "element_as": "Ni's fitted energy", "change_of_net_moment_muB": 0.0}, "structure": {"cell": {"a": 4.73, "c": 9.114}, "sites": [["Ni", "2a", 0, 0, 0], ["Ta", "4e", 0, 0, 0.3314], ["O", "4f", 0.31, 0.31, 0], ["O", "8j", 0.2971, 0.2971, 0.3255]], "relaxed_in": "r²SCAN+U (U = 2.4 eV on Ni)", "starting_structure": "a measured one from the Crystallography Open Database"}, "ground_state": {"method": "r²SCAN+U", "program": "dft", "energy_above_hull_meV_per_atom": 0, "magnetic_order": "antiferromagnetic"}, "notes_on_the_results": {"notes": ["Relaxing moves the nearest atoms: 6 O by 0.13 Å outwards on average.", "The crystal's gap in r²SCAN+U is 3.37 eV, and the vacancy leaves 2.0 empty states in it, about 0.6 eV above the valence band, and 2.0 empty states in it, about 2.5 eV above the valence band, and 2.0 empty states in it, about 3.0 eV above the valence band.", "If Ni's charge in the crystal is +2, as was assumed, its vacancy leaves two holes. A U can hold them on single atoms, so relaxations were started with them on chosen atoms, and with none chosen. In the lowest, they go partly to 1 Ni at 4.7 Å and 1 Ni at 6.7 Å from the empty site. The moment within those atoms' spheres is 1.1 μB, against 1.7 in the crystal. Of the three starts, one ended in that state. The start on 2 Ni at 4.7 Å ended with them partly on 2 Ni at 4.7 Å, 0.07 eV higher, and with a net moment of 2.0 μB in the cell against the lowest's 0.0. The start on 1 Ni at 4.7 Å and 1 Ni at 6.7 Å ended with them partly on 1 Ni at 4.7 Å and 1 Ni at 6.7 Å, 0.06 eV higher, and with a net moment of 2.0 μB in the cell against the lowest's 0.0. No start put a lone hole on a single anion. Other placements may be lower.", "One Ta lies 7.6 Å away, about as far as the supercell reaches, yet its bond to one O, which is 7.0 Å from the defect, goes from 1.99 to 2.11 Å. So the distortion may be that of the defect and its copies together, and a lone one's may differ. A learned potential (PET-OMat) gave DFT its first guess, and found no other low minimum by pushing the atoms around this vacancy. Two further starting structures for DFT had a new bond between two of the vacancy's anions. Those gave no clearly lower form. Also relaxed: the same site from a starting structure with bonded anions, 0.77 eV higher (its largest move is O's 1.11 Å and its shortest new contact is O–O at 1.45 Å); the same site from a starting structure with bonded anions, 1.39 eV higher (its largest move is O's 1.52 Å, its shortest new contact is O–O at 1.44 Å and its highest filled level lies about 0.7 eV above the valence band)."]}, "run_times": {"this_property": ["The learned potential PET-OMat, relaxations of a supercell with a vacancy (107 atoms, 1 defect position): 71 s on 16 vCPUs (AMD EPYC).", "r²SCAN+U relaxation in a fixed cell, 10 runs (8 k-points, spin-polarised): from 3.0 min (108 atoms, 6 steps) to 8.9 min (107 atoms, 14 steps) on 16 vCPUs (AMD EPYC), summing to 60 min.", "r²SCAN+U single point, 2 runs (36 atoms, spin-polarised): 2.1 min (24 k-points) and 2.6 min (36 k-points) on 4 vCPUs (Intel Xeon).", "r²SCAN+U single point (107 atoms, 12 k-points, spin-polarised): 1.9 min on 16 vCPUs (AMD EPYC).", "Together these used 17 vCPU-hours.", "Its runs, timed or not, include those on the perfect crystal, but not any shared ones behind its element's energy."]}}